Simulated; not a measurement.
{"formula": "CaAg6In6", "space_group": "Immm", "property": "Bader charges", "method": {"name": "r²SCAN, with Bader's analysis of the density", "program": "our DFT code", "known_error": "In our tests on over 100 crystals, our DFT code's and VASP's mean charges of an element differed by 0.01 e in the median, and by about 0.3 e at most, in perchlorates, where our DFT code's match a calculation with all the electrons."}, "notes": ["Sites are numbered by element in the order of the structure's list, and are given only where an element's atoms differ by 0.05 e or more.", "A Bader charge is not an oxidation state: in a salt it's usually smaller, and in an alloy it also counts how the atoms share the space.", "Our own script averages the atoms' charges, and gives any maximum of the density on a bond between two like atoms of a non-metal or metalloid to those atoms.", "Electrons between the atoms, as in an electride, count as an atom's unless the density has a maximum there."], "values": {"mean_charges_e": {"Ca": 1.38, "Ag": -0.32, "In": 0.09}, "charges_of_unlike_sites_e": {"In1": 0.05, "In2": 0.14, "In3": 0.09}, "mean_basin_volumes_Å3": {"Ca": 15.5, "Ag": 20.1, "In": 23.0}}, "structure": {"cell": {"a": 5.763, "b": 9.659, "c": 9.847}, "sites": [["Ca", "2a", 0, 0, 0], ["Ag", "4h", 0, 0.2666, 0.5], ["Ag", "8k", 0.25, 0.25, 0.25], ["In", "4g", 0, 0.3467, 0], ["In", "4i", 0, 0, 0.345], ["In", "4j", 0.5, 0, 0.1871]], "relaxed_in": "r²SCAN", "starting_structure": "a calculated one from the Alexandria database"}, "ground_state": {"method": "r²SCAN", "program": "our DFT code", "energy_above_hull_meV_per_atom": 0, "magnetic_order": "none"}, "run_times": {"this_property": ["Our DFT code, r²SCAN single point with Bader charges (13 atoms, 320 k-points): 17 s on 16 vCPUs (AMD EPYC)."]}}